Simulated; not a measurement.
{"formula": "Sr2Au15In2", "space_group": "R-3m", "property": "plasma frequency and Fermi velocity", "method": {"name": "r²SCAN", "program": "The DFT code and BoltzTraP2 26.3.1", "known_error": "In our tests on 28 metals, its plasma frequencies missed the measured ones by 13% in the median and were mostly too high, most of all in the magnets Fe and FeSn, at 1.7 and 2.6 times the measured."}, "notes": ["BoltzTraP2 interpolated the bands from 3488 irreducible k-points. The sums over the Fermi surface are at 300 K, without spin–orbit coupling. The plasma frequency is Drude's, unscreened. All electrons are taken to have one mean free path λ, which isn't calculated. Correlations that make electrons heavier are left out."], "structure": {"cell": {"a": 9.706, "c": 14.268}, "sites": [["Sr", "6c", 0, 0, 0.3487], ["Au", "9d", 0.5, 0, 0.5], ["Au", "18f", 0.3145, 0, 0], ["Au", "18h", 0.1637, 0.8363, 0.4881], ["In", "6c", 0, 0, 0.1006]], "relaxed_in": "r²SCAN", "starting_structure": "a calculated one from the Alexandria database"}, "values": {"plasma_frequency_eV": 4.4, "rms_fermi_velocity_1e5_m_per_s": 6.31, "resistivity_times_mean_free_path_1e-16_ohm_m2": 17.4, "lowest_plasma_frequency_eV": 3.98, "highest_plasma_frequency_eV": 5.15, "resistivity_times_mean_free_path_along_best_axis_1e-16_ohm_m2": 13.6, "resistivity_times_mean_free_path_along_worst_axis_1e-16_ohm_m2": 20.2}, "ground_state": {"method": "r²SCAN", "program": "dft", "energy_above_hull_meV_per_atom": 31, "magnetic_order": "none"}, "notes_on_the_results": {"notes": ["The plasma frequency is 3.98 eV in the ab plane and 5.15 along c, with a root mean square of 4.40. On their own k-mesh, these sums have 0.38 states per eV and atom at the Fermi level.", "The resistivity times λ is 20.2 × 10⁻¹⁶ Ω m² in the ab plane and 13.6 along c, with a harmonic mean of 17.4."]}, "run_times": {"this_property": ["r²SCAN single point with band energies, 18 runs (19 atoms, 112 k-points): from 15 s (bands at 31 k-points) to 3.1 min (bands at 581 k-points) on 16 vCPUs, summing to 29 min.", "BoltzTraP2, band interpolation and Boltzmann transport, 5 runs (19 atoms, 8 bands): from 2 s (31 irreducible k-points) to 10 s (1,248 irreducible k-points) on 4 vCPUs (AMD EPYC), summing to 23 s.", "BoltzTraP2, band interpolation and Boltzmann transport (19 atoms, 8 bands, 3,488 irreducible k-points): 71 s on 32 vCPUs (AMD EPYC).", "Together these used 8.5 vCPU-hours."]}}